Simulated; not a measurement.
{"formula": "In4SnBi", "space_group": "Pmma", "property": "Bader charges", "method": {"name": "r²SCAN, with Bader's analysis of the density", "program": "our DFT code", "known_error": "In our tests on over 100 crystals, our DFT code's and VASP's mean charges of an element differed by 0.01 e in the median, and by about 0.3 e at most, in perchlorates, where our DFT code's match a calculation with all the electrons."}, "notes": ["A Bader charge is not an oxidation state: in a salt it's usually smaller, and in an alloy it also counts how the atoms share the space.", "Our own script averages the atoms' charges, and gives any maximum of the density on a bond between two like atoms of a non-metal or metalloid to those atoms.", "Electrons between the atoms, as in an electride, count as an atom's unless the density has a maximum there.", "The values leave out spin–orbit coupling.", "The remaining notes are on the crystal's structure and ground state.", "r²SCAN puts grey tin, the reference for Sn, about 0.1 eV per atom too far below white tin, the metal (against the real difference in Mehl et al., arXiv:2010.07168). So a metal's formation energy can be about 0.1 eV too high for each Sn atom, as our fit to measured intermetallics also finds, with a wide scatter. That changes its energy above the hull only where elemental Sn is a competing phase."], "structure": {"cell": {"a": 6.643, "b": 5.513, "c": 9.189}, "sites": [["In", "2e", 0.25, 0, -0.0012], ["In", "2e", 0.25, 0, 0.6674], ["In", "4j", 0.008, 0.5, 0.6706], ["Sn", "2b", 0, 0.5, 0], ["Bi", "2e", 0.25, 0, 0.3355]], "relaxed_in": "r²SCAN", "starting_structure": "a calculated one from the Alexandria database"}, "values": {"mean_charges_e": {"In": 0.13, "Sn": -0.18, "Bi": -0.34}, "mean_basin_volumes_Å3": {"In": 26.2, "Sn": 29.9, "Bi": 33.3}}, "ground_state": {"method": "r²SCAN", "program": "our DFT code", "energy_above_hull_meV_per_atom": 53, "magnetic_order": "none"}, "run_times": {"this_property": ["Our DFT code, r²SCAN single point with Bader charges (12 atoms, 280 k-points): 15 s on 16 vCPUs (Intel Xeon)."]}}